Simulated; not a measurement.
{"formula": "Ce3Sn", "space_group": "Pm-3m", "property": "electric field gradients and quadrupole couplings", "method": {"name": "r²SCAN", "program": "dft", "known_error": "In our tests on 74 crystals, none a known magnet or with a U, 83 quadrupole couplings lay typically 10% from the measured ones, but small ones can be far off, and in four salts with nearly degenerate d orbitals Fe's Mössbauer splittings were mostly 1.6 to 3 times too large."}, "notes": ["The gradients are for atoms at rest. Vzz is the tensor's principal value of largest size, in 10²¹ V/m², and η its asymmetry.", "Nothing at Ce counts as a value, since the f shell may be partly filled, and this calculation can't be relied on for which of its orbitals are filled.", "Vzz at other sites: Sn 0 by symmetry.", "Spin–orbit coupling is left out, which can move the gradients at and beside Ce and Sn. In our tests it moved some heavy elements' by next to nothing, and Bi's in Bi₂Se₃ by over half.", "The gradients are those of the magnetic state, whose order, uneven filling of the orbitals or slight distortion can give a site a gradient or an asymmetry that the structure's symmetry forbids.", "The remaining notes are on the crystal's structure and ground state.", "r²SCAN leaves the 4f electron of trivalent Ce at the Fermi level, which can make an insulator a metal. A partly filled 4f shell has several states in r²SCAN, and a calculation can end in one that is up to 0.1 eV per atom above the lowest.", "r²SCAN can give a metal moments that are too large, or that the real one lacks, and can choose the wrong order."], "caution": "Some of these results are doubtful; see the notes after them.", "structure": {"cell": {"a": 4.874}, "sites": [["Ce", "3c", 0, 0.5, 0.5], ["Sn", "1a", 0, 0, 0]], "relaxed_in": "r²SCAN", "starting_structure": "a measured one from the Crystallography Open Database"}, "values": {"sites": null}, "ground_state": {"method": "r²SCAN", "program": "dft", "energy_above_hull_meV_per_atom": 0, "magnetic_order": "ferromagnetic"}, "notes_on_the_results": {"notes": ["At Ce, Vzz = +12.4 along ⟨100⟩ and η = 0.", "At another element's site that isn't called unsure, a coarser mesh of k-points may change the gradient by up to a quarter, or by 0.04 × 10²¹ V/m² where it is small."]}, "run_times": {"this_property": ["r²SCAN single point with electric field gradients (4 atoms, 8,192 k-points, spin-polarised): 64 s on 16 vCPUs (AMD EPYC).", "r²SCAN single point with electric field gradients (4 atoms, 3,456 k-points, spin-polarised): 91 s on 4 vCPUs (AMD EPYC).", "Together these used 23 vCPU-minutes."]}}